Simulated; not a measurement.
{"formula": "Rb3Ti2Br9", "space_group": "Cmc2_1", "property": "effective masses", "method": {"name": "r²SCAN+U+rVV10 without spin–orbit coupling or phonons, as the bare bands' conductivity masses, averaged over each edge's carriers at 300 K", "program": "The DFT code and BoltzTraP2 26.3.1"}, "notes": ["A carrier's mass is the harmonic mean over directions.", "The distance to the next band is the least at one k-point, among the states within 0.1 eV of the edge.", "A density-of-states mass is that of one band with both spins which would hold as many carriers.", "The moments are held in their order, which a real crystal may have lost at 300 K. Another order, even of nearly the same energy, can halve or double a heavy mass.", "Values are capped at 50 mₑ. A heavier mass is only rough, and the interpolation's noise can make it far too light.", "These masses can depend strongly on the U, and with the same U two codes differed by a quarter in one of our tests. Real carriers in such a crystal may hop as small polarons, which are left out.", "Coordinates of k are in the reciprocal axes of the conventional cell.", "The remaining notes are on the crystal's structure and ground state.", "In our tests on five chlorides and bromides, the gap in r²SCAN with a U was up to 1.5 eV too narrow.", "r²SCAN+U+rVV10 can choose the wrong magnetic order, or give one to a crystal that really has none.", "A U can give moments to a compound with one d electron that really has none, as it does the metal SrVO₃, and VO₂, whose ions really pair.", "With a U, an order of the d orbitals can distort a crystal far more than it really does."], "caution": "Some of these results are doubtful; see the notes after them.", "values": {"electron_mass_mₑ": 4.2, "electron_masses_by_direction_mₑ": {"along a": 2.0, "along c": 4.8, "along b": "over 50"}, "electron_density_of_states_mass_mₑ": 3.7, "effective_density_of_conduction_states_at_300_K_per_cm3": 1.8e+20, "conduction_bottom_at": "zone-boundary point k = (0, 1, 0)", "distance_to_the_next_conduction_band_of_its_spin_eV": 0.0, "distance_to_the_conduction_bottom_of_the_other_spin_eV": 0.51, "hole_mass_mₑ": 7.5, "hole_masses_by_direction_mₑ": {"along b": 4.0, "along a": 11, "along c": 19}, "hole_density_of_states_mass_mₑ": 5.7, "effective_density_of_valence_states_at_300_K_per_cm3": 3.4e+20, "valence_top_at": "near k = (0.18, 1, 0)", "distance_to_the_next_valence_band_of_its_spin_eV": 0.0, "distance_to_the_valence_top_of_the_other_spin_eV": 1.04}, "structure": {"cell": {"a": 7.363, "b": 12.902, "c": 18.626}, "sites": [["Rb", "4a", 0, 0.0068, 0], ["Rb", "4a", 0, 0.3241, 0.3219], ["Rb", "4a", 0, 0.338, 0.6792], ["Ti", "4a", 0, 0.3366, 0.094], ["Ti", "4a", 0, 0.3431, 0.9086], ["Br", "4a", 0, 0.1679, 0.1633], ["Br", "4a", 0, 0.1779, 0.836], ["Br", "4a", 0, 0.4992, 0.5047], ["Br", "8b", 0.2412, 0.2579, 0.9995], ["Br", "8b", 0.2465, 0.0869, 0.6641], ["Br", "8b", 0.2477, 0.4268, 0.8377]], "relaxed_in": "r²SCAN+U+rVV10 (U = 1.4 eV on Ti)", "starting_structure": "a calculated one from the Materials Cloud three-dimensional crystals database, as copied in the data set Massive Atomic Diversity"}, "ground_state": {"method": "r²SCAN+U+rVV10", "program": "dft", "energy_above_hull_meV_per_atom": 0, "magnetic_order": "ferromagnetic", "kind_of_order_is_decided_in_this_method": false}, "notes_on_the_results": {"notes": ["Electrons, whose edge lies at the zone-boundary point k = (0, 1, 0): 2.00 mₑ along a, 4.84 along c and 360 along b, with a harmonic mean of 4.24. Their density-of-states mass, that of one band with both spins which would hold as many carriers as all their valleys do, is 3.72 mₑ. At the edge's own wavevector, the next band of its spin lies 0.08 eV higher. Among the states within 0.1 eV of the edge, that vertical distance falls to zero. The other spin's edge lies about 0.51 eV higher.", "The valence band comes within 0.02 eV of its top at the zone-boundary point k = (0, 1, 0) too.", "The remaining notes are on the crystal's structure and ground state.", "The crystal's relaxation began in space group P6_3/mmc with 28 atoms in the primitive cell, and didn't keep that symmetry.", "The magnetic order is undecided, since the lowest states are too close to rank with confidence.", "The gap depends on the order: in r²SCAN+U+rVV10 and on the same k-points, another state, with opposed spins and no net moment, has a gap that is 0.07 eV wider."], "on_the_method": {"known_error": "We have no test on magnets or on bands as narrow as its electrons' and holes', whose masses depend strongly on the functional and the U, and whose real carriers often hop as small polarons."}}, "run_times": {"this_property": ["r²SCAN+U+rVV10 single point with band energies, 6 runs (28 atoms, 50 k-points, spin-polarised): from 59 s (bands at 1 k-point) to 9.2 min (bands at 320 k-points) on 16 vCPUs (AMD EPYC), summing to 26 min.", "BoltzTraP2, band interpolation and Boltzmann transport (28 atoms, 12 bands, 173 irreducible k-points): 4 s on 4 vCPUs (Intel Xeon).", "Together these used 6.8 vCPU-hours."]}}